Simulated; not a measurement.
{"formula": "Y3NiPt2", "space_group": "P2_1/m", "property": "electric field gradients and quadrupole couplings", "method": {"name": "r²SCAN", "program": "our DFT code", "known_error": "These runs use's own PAW data, which differ from the ground state's."}, "notes": ["The gradients are for atoms at rest. Vzz is the tensor's principal value of largest size. A coupling is the size of eQVzz/h, for the isotope's tabulated quadrupole moment Q (Stone, IAEA, INDC(NDS)-0833, 2021). A site's number counts its element's sites in the structure's order.", "Spin–orbit coupling is left out, which can move the gradients at and beside Pt. In our tests it moved some heavy elements' by next to nothing, and Bi's in Bi₂Se₃ by over half."], "caution": "Some of these results are doubtful; see the notes after them.", "values": {"sites": {"Y1": {"Vzz_1e21_V_per_m2": -3.39, "asymmetry": 0.78}, "Y2": {"Vzz_1e21_V_per_m2": -1.78, "asymmetry": 0.68}, "Y3": {"Vzz_1e21_V_per_m2": -3.22, "asymmetry": 0.65}, "Ni": {"Vzz_1e21_V_per_m2": -2.88, "asymmetry": 0.73, "isotope": "61Ni", "quadrupole_coupling_size_MHz": 11.3, "highest_NQR_line_MHz": 6.13}, "Pt1": {"Vzz_1e21_V_per_m2": -19.6, "asymmetry": 0.84, "Vzz_axis": "along b"}, "Pt2": {"Vzz_1e21_V_per_m2": 16.8, "asymmetry": 0.57, "Vzz_axis": "at 78° to its shortest bond (to Y)"}}}, "structure": {"cell": {"a": 5.533, "b": 4.368, "c": 10.766, "beta": 97.45}, "sites": [["Y", "2e", 0.0893, 0.25, 0.2848], ["Y", "2e", 0.2395, 0.25, 0.9545], ["Y", "2e", 0.389, 0.25, 0.6223], ["Ni", "2e", 0.717, 0.25, 0.8605], ["Pt", "2e", 0.5643, 0.25, 0.1885], ["Pt", "2e", 0.8534, 0.25, 0.5325]], "relaxed_in": "r²SCAN", "starting_structure": "a guess, made by putting other elements into another crystal's structure, and relaxing or resizing it with learned potentials"}, "ground_state": {"method": "r²SCAN", "program": "our DFT code", "energy_above_hull_meV_per_atom": 0, "magnetic_order": "none"}, "notes_on_the_results": {"notes": ["By Löwdin's projections in our DFT code, Pt1's d orbitals hold 9.06 electrons, and dxy + dx²−y² − (dxz + dyz)/2 − dz² is +0.02, with z along the axis of Vzz; Pt2's d orbitals hold 9.07 electrons, and dxy + dx²−y² − (dxz + dyz)/2 − dz² is −0.03, with z along the axis of Vzz. These counts move charge from anions to cations, so they compare only between sites with like neighbours, and to about 0.03 electron. A positive imbalance makes Vzz more positive, but uneven p orbitals, which aren't counted, often outweigh it.", "The gradient at Pt1 and Pt2 is what is left of large parts that cancel.", "The gradient at Ni is less sure than the known error says. In our repeats of gradients over 0.3 × 10²¹ V/m² that passed our other checks, our DFT code's and VASP's sizes differed by over a quarter at 17 of 48 sites of Ni, against 4% of the sites of most other elements.", "At Y1, Y2, Y3 and Ni, a coarser mesh of k-points may change the gradient by up to a quarter, or by 0.04 × 10²¹ V/m² where it is small.", "We haven't compared a gradient at Pt1 and Pt2 with measurement, so the known error doesn't cover it.", "Where the asymmetry is near 1, Vzz's sign and axis say little."]}, "run_times": {"this_property": ["Our DFT code, r²SCAN single point with electric field gradients (12 atoms, 720 k-points): 31 s on 16 vCPUs (Intel Xeon).", "Our DFT code, r²SCAN single point with electric field gradients on a coarser k-mesh as a check (12 atoms, 360 k-points): 2.3 min on 4 vCPUs (Intel Xeon).", "Our DFT code, r²SCAN single point (12 atoms, 360 k-points): 21 s on 16 vCPUs (AMD EPYC).", "Together these used 23 vCPU-minutes."]}}